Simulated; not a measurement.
{"material": "amorphous Ta₈₃Bi₁₇ oxide", "family": "optical oxide films and glasses", "design": {"base": "Ta", "second": "Bi", "second_percent": 17, "third": null, "third_percent": 0, "fourth": null, "fourth_percent": 0}, "nominal_atomic_percent": {"Bi": 5.11, "O": 69.97, "Ta": 24.92}, "method": "One cell of this glass, which learned potentials quenched from the melt and DFT then relaxed. One cell's values scatter about the glass's. Springs kept the hot anions from pairing. So fast a quench leaves more disorder than a real glass has, and the composition may really crystallise or unmix. VASP then calculated the cells in r²SCAN+rVV10 at one k-point, without spin. A cell counts as relaxed if no force is over 0.15 eV/Å. A learned potential proposes how the ions follow a strain or a field, and directions in which it slides are pinned. That can leave one cell's modulus a fifth too high. The moduli are Voigt's averages, an upper bound. Neighbours are counted within 1.32 times the cation's usual distance to its three nearest anions, and their means are over the cations. The mean bond length averages each kind of bond's median. The formation energy is from the elements' crystals and molecules, whose runs had their own cutoff and k-meshes, with no correction. The electrons' responses are plain r²SCAN's. ε∞ and the Born charges are from our DFT code, by perturbation theory on a 3×3×3 mesh, and the ions' part of κ from its r²SCAN+rVV10 forces at one k-point. For the charges and the ions' part, our DFT code first relaxed each cell's atoms and volume again, in r²SCAN+rVV10. ε∞, the other values and any relaxed structure shown are of the cells as VASP had relaxed them. The spectrum is VASP's, of independent electrons on a 2×2×2 mesh, with the empty bands raised by HSE06's shift. Tauc's line is fitted where α is 30,000 to 200,000 per cm, and no gap is given where it ends well below the cells' lowest transitions. The index is at 633 nm, from our DFT code's ε∞, with that spectrum's dispersion.", "check_against_measurements": {"summary": "Against measurements on dense films and bulk glasses of oxides and oxynitrides, this method's mean error, and its root-mean-square error in a change, were: density 1% low and 5% (45 cases); Young's modulus 18% low and 21% (29 cases); index 1% high and 3% (34 cases); dielectric constant κ 3% low and 37% (76 cases); Tauc gap 13% low and 23% (31 cases, and 1 with no value). Over amorphous materials of all sorts, they were 1% high and 2% for 50 bond lengths, and 1% high and 13% for 53 coordination numbers. No formation energy or thermal conductivity was compared. Those cases had ε∞, the Born charges and the forces from VASP, so the index and κ with our DFT code's haven't been compared with measurements.", "properties": {"density": {"bar": "met", "least_change_taken_as_resolved": "12%"}, "Young's modulus": {"bar": "missed, with an error in a change of 21% (23% among films), against a bar of 11% and 64% for predicting no change", "least_change_taken_as_resolved": "26%"}, "refractive index": {"bar": "missed, with an error in a change of 4.1% among films, against a bar of 3.5% and 19% for predicting no change", "least_change_taken_as_resolved": "7%"}, "dielectric constant κ": {"bar": "missed, with an error in a change of 37% (45% among films), against a bar of 15% and 90% for predicting no change", "least_change_taken_as_resolved": "57%"}, "Tauc gap": {"bar": "missed, with an error in a change of 23%, against a bar of 9% and 39% for predicting no change", "least_change_taken_as_resolved": "26%"}, "mean bond length": {"bar": "missed, with an error in a change of 2.7% among films, against a bar of 2% and 22% for predicting no change", "least_change_taken_as_resolved": "4%"}, "mean coordination number": {"bar": "missed, with an error in a change of 13% (15% among films), against a bar of 10% and 69% for predicting no change", "least_change_taken_as_resolved": "17%"}}}, "atoms_in_the_cell": {"Bi": 5, "O": 70, "Ta": 25}, "density_g_per_cm3": 7.692, "youngs_modulus_gpa": 65.875, "mean_coordination": 5.6, "mean_bond_length_angstrom": 2.023, "formation_energy_ev_per_atom": -2.814, "static_dielectric_constant": 19.856, "refractive_index": 2.138, "tauc_gap_ev": 4.599, "bulk_modulus_gpa": 50.332, "shear_modulus_gpa": 25.695, "electronic_dielectric_constant": 4.374, "hse06_gap_between_levels_at_gamma_ev": 4.411, "failures": [], "structure_from_the_learned_potential": {"cubic_cell_side_angstrom": 11.467, "positions_angstrom": {"Bi": [[5.48, 5.848, 3.918], [11.371, 11.154, 3.665], [10.418, 8.243, 7.062], [5.04, 7.96, 0.127], [9.405, 4.354, 8.089]], "O": [[4.124, 11.418, 11.401], [9.995, 7.472, 3.179], [3.769, 4.57, 4.473], [0.088, 11.28, 10.412], [7.34, 6.112, 7.811], [1.297, 7.836, 8.845], [11.058, 1.766, 4.071], [6.256, 4.034, 8.971], [8.537, 2.389, 4.472], [1.529, 3.747, 5.844], [3.436, 7.895, 3.937], [1.168, 0.6, 6.37], [2.066, 10.755, 3.887], [10.062, 9.417, 5.246], [3.434, 1.361, 5.106], [4.515, 9.893, 5.406], [6.539, 6.464, 10.248], [2.405, 10.21, 9.7], [8.815, 0.005, 0.093], [5.159, 9.439, 9.774], [4.288, 5.573, 8.015], [8.98, 4.694, 3.362], [8.413, 8.617, 7.67], [6.661, 4.751, 5.337], [1.879, 5.025, 9.122], [7.853, 3.37, 7.093], [9.571, 6.751, 9.33], [2.18, 3.217, 2.906], [1.662, 2.074, 11.025], [4.318, 10.261, 2.648], [2.116, 9.307, 6.096], [7.447, 3.797, 0.014], [5.688, 2.797, 3.97], [0.783, 8.839, 2.514], [4.152, 1.655, 2.225], [2.488, 6.491, 6.181], [6.735, 1.203, 6.556], [8.887, 2.178, 1.806], [10.967, 9.788, 8.338], [7.467, 10.066, 5.116], [11.39, 4.502, 3.754], [5.33, 3.225, 6.852], [1.971, 5.844, 3.003], [10.069, 2.251, 10.852], [6.32, 0.176, 3.17], [0.214, 6.596, 5.064], [6.483, 1.318, 0.544], [8.454, 7.104, 5.042], [9.854, 5.101, 6.207], [2.0, 4.53, 0.279], [5.284, 5.609, 0.966], [11.376, 5.974, 1.263], [0.169, 0.291, 1.649], [3.144, 8.511, 1.092], [2.249, 2.487, 8.478], [6.417, 10.076, 0.995], [5.2, 6.809, 5.821], [3.85, 8.128, 7.837], [10.915, 2.763, 7.653], [5.202, 1.048, 9.11], [7.804, 1.889, 9.508], [0.27, 8.592, 11.328], [11.273, 3.077, 1.577], [6.599, 8.459, 3.362], [4.306, 3.704, 10.553], [3.574, 11.198, 7.586], [7.801, 8.937, 10.434], [3.606, 6.907, 10.394], [8.866, 9.894, 2.567], [9.327, 8.174, 0.771]], "Ta": [[3.77, 2.651, 3.812], [9.877, 5.904, 4.502], [4.158, 10.911, 9.545], [0.048, 1.266, 0.082], [2.7, 9.135, 2.762], [0.679, 9.507, 9.756], [3.63, 8.036, 6.011], [7.971, 7.523, 9.111], [5.228, 0.287, 1.474], [5.914, 10.055, 4.057], [8.217, 1.962, 11.433], [5.877, 5.09, 7.209], [1.639, 5.398, 4.795], [8.221, 9.808, 0.627], [6.978, 2.71, 5.372], [1.082, 4.475, 1.898], [2.834, 6.705, 8.782], [10.996, 7.76, 1.466], [9.933, 2.962, 3.154], [2.789, 11.082, 5.928], [8.638, 8.832, 4.165], [2.523, 3.578, 10.166], [5.968, 4.787, 10.928], [6.417, 2.153, 8.232], [1.095, 2.38, 7.033]]}}, "structure_relaxed_by_dft": {"cubic_cell_side_angstrom": 11.303, "positions_angstrom": {"Bi": [[5.527, 5.758, 3.804], [11.222, 10.922, 3.557], [10.421, 8.046, 6.933], [5.068, 7.921, 0.248], [9.183, 4.112, 8.176]], "O": [[4.097, 11.21, 11.28], [9.805, 7.169, 3.171], [3.722, 4.627, 4.41], [0.072, 0.085, 10.033], [7.27, 5.995, 7.725], [1.189, 7.72, 9.127], [10.954, 1.748, 4.047], [6.209, 3.966, 8.822], [8.378, 2.136, 4.343], [1.472, 3.604, 5.745], [3.521, 7.729, 3.842], [1.114, 0.487, 6.226], [2.161, 10.588, 3.708], [10.071, 9.224, 5.129], [3.4, 1.353, 5.034], [4.514, 9.71, 5.373], [6.467, 6.5, 10.147], [2.304, 10.065, 9.733], [8.94, 0.13, 0.055], [5.112, 9.212, 9.707], [4.174, 5.529, 7.978], [8.73, 4.52, 3.442], [8.383, 8.483, 7.473], [6.665, 4.663, 5.306], [1.8, 4.922, 9.015], [7.792, 3.052, 6.963], [9.537, 6.633, 9.152], [2.059, 3.427, 3.032], [1.612, 2.076, 10.902], [4.407, 9.964, 2.529], [2.039, 9.11, 5.859], [7.419, 3.832, 11.258], [5.579, 2.939, 3.797], [0.708, 8.673, 2.443], [3.95, 1.664, 2.16], [2.44, 6.316, 6.015], [6.381, 1.102, 6.361], [8.83, 2.09, 1.728], [10.912, 9.721, 8.101], [7.517, 10.024, 4.927], [11.143, 4.475, 3.63], [5.186, 3.225, 6.725], [1.836, 5.957, 2.87], [9.895, 2.521, 10.571], [6.141, 0.295, 3.258], [0.188, 6.384, 5.075], [6.379, 1.406, 0.582], [8.395, 7.036, 5.129], [9.704, 4.889, 6.288], [2.087, 4.5, 0.28], [5.315, 5.493, 1.088], [11.161, 6.032, 1.002], [0.172, 0.3, 1.552], [3.023, 8.456, 0.953], [2.297, 2.369, 8.325], [6.58, 10.069, 1.002], [5.191, 6.713, 5.796], [3.604, 8.033, 7.789], [10.747, 2.631, 7.672], [5.021, 1.011, 8.994], [7.642, 1.747, 9.328], [10.809, 8.969, 11.239], [11.133, 3.087, 1.51], [6.645, 8.302, 3.318], [4.319, 3.599, 10.448], [3.465, 10.922, 7.493], [7.885, 9.004, 10.112], [3.687, 6.681, 10.404], [9.219, 9.611, 2.428], [8.741, 7.75, 0.839]], "Ta": [[3.674, 2.679, 3.742], [9.693, 5.686, 4.605], [4.054, 10.67, 9.428], [11.22, 1.367, 0.062], [2.627, 8.919, 2.683], [0.502, 9.517, 9.697], [3.533, 7.828, 5.929], [7.942, 7.429, 8.933], [5.156, 0.335, 1.493], [5.857, 9.904, 4.014], [8.116, 1.979, 11.2], [5.741, 5.073, 7.094], [1.637, 5.193, 4.609], [8.312, 9.689, 0.5], [6.855, 2.601, 5.235], [0.991, 4.604, 1.737], [2.749, 6.629, 8.865], [10.524, 7.714, 1.468], [9.799, 2.882, 3.12], [2.768, 10.893, 5.787], [8.597, 8.658, 4.09], [2.539, 3.461, 9.986], [5.893, 4.784, 10.786], [6.237, 2.084, 8.064], [1.048, 2.251, 6.946]]}}, "run_times": ["r²SCAN response to a field in our DFT code, 8 runs (100 atoms): 42 to 64 s each on one H100.", "r²SCAN+rVV10 relaxation in our DFT code, 4 runs (100 atoms): 104 to 202 s each on 8 vCPUs (AMD EPYC, Intel Xeon).", "r²SCAN+rVV10 force constants in our DFT code, along moves proposed by the learned potential PET-MAD-S 1.6, 4 runs (100 atoms): 205 to 943 s each on 8 vCPUs (AMD EPYC, Intel Xeon)."]}